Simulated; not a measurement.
{"molecule": "HNO", "what": "The cross section and rate for the ionisation of nitroxyl by electrons, with its polarisability, in the gas", "formula": "HNO", "about": "Each species is calculated as one molecule in vacuum, in its lowest form found. Molecules are chosen to fill series, and some have never been made.", "series": ["The ions of the imines X=NH, in the gas", "The ions of the nitrosyl compounds XNO, in the gas", "The ions of M(O)H, in the gas", "The ions of N(O)X, in the gas", "The ions of N(O)Hₙ, in the gas"], "method": {"structure": "The lowest form found of the neutral, a singlet, from starts that the learned potential OrbMol-v2 proposed. It was relaxed in ωB97X-D3(BJ), in PySCF.", "cross_section": "The binary-encounter-Bethe (BEB) model of Kim and Rudd (Phys. Rev. A 50, 3954), a formula with no fitted constant, on the binding and kinetic energies of Hartree–Fock orbitals from PySCF 2.15.1. Those are in def2-TZVP. The level with the largest share (99%) of the orbital that ωB97X-D3(BJ)'s ion lacks is moved to ωB97M-V's vertical ionisation energy, as is any that lies above that, and the others keep Hartree–Fock's energies, which are often too deep. The rates depend strongly on those levels, so they're rougher than the peak. It's the total over all the ions that a collision gives, but leaves out excitation followed by autoionisation. Orbitals of like energies are listed together.", "on_G₀W₀'s_levels": "The same sum, on ωB97X-D3(BJ)'s orbitals in that basis, with their binding energies from PySCF's G₀W₀ (density-fitted, by analytic continuation), and with no level moved. Each estimates a band of the photoelectron spectrum, without spin–orbit coupling, though beyond about 20 eV a real band often breaks up into satellites. Levels that DFT puts deeper than 40 eV only keep DFT's energies, and are marked so. A level's make-up is Löwdin's, in the free atoms' orbitals.", "dipole_and_polarisability": "ωB97M-V without its VV10 term, in PySCF, with all electrons in x2c-TZVPPall and diffuse functions. The polarisability is the electronic part alone, from the dipole in small static fields."}, "checks_against_measurements": ["On 13 measured peak cross sections of main-group molecules (etchants, CO2 and halides of Si, Ga, Ge and Sn), BEB on Hartree–Fock's levels is off by a mean of 1.54 Å² (20.6%), and it misses the limits that were set beforehand (20% in values, 50% in their differences, and 85% of those with the right sign). Its mean signed error is -9.8%, and its largest is 3.71 Å². Its differences between related molecules are 38% off, and 10 of the 11 that are clearly not zero have the right sign. On those 13, BEB on G₀W₀'s levels is off by 22.7%, and misses the limits too. On 7 more (alcohols, oxides of nitrogen and C2H2), which are too few to judge, the two are off by 12.5% and 20.6%, or 16.1% and 19.5% with a rough value for SiMe4.", "The rates, and the cross sections away from the peak, aren't checked.", "On 240 measured photoelectron bands up to 20 eV, of 50 small closed-shell molecules with no metal (matched in order), G₀W₀ is off by a mean of 0.24 eV (1.6%) and at most 1.0 eV, which passes the limit of 3% that was set beforehand. On 58 measured first bands of closed shells, many with heavy atoms, G₀W₀ is off by a mean of 0.15 eV (1.3%) and at most 0.5 eV, which passes the limit of 3% that was set beforehand. Radicals' aren't checked.", "On 16 measured polarisabilities (of hydrides, halides, three metallocenes and OsO4), ωB97M-V is off by a mean of 0.31 Å³ (3.6%), which passes the limit of 6% that was set beforehand, as do its trends. It had no case like this one, so this counts as unchecked."], "vertical_ionisation_energy_eV": {"ωB97M-V": 10.5, "PBE0-D3(BJ)": 10.43, "r²SCAN-D4": 10.32, "B2GP-PLYP-D3(BJ)": 10.48, "CCSD(T)": 10.44}, "Hartree–Fock_orbitals_[binding_eV,kinetic_eV,electrons]": [[11.5, 62.5, 2, "moved to the ionisation energy"], [16.4, 50.2, 2], [18.2, 60.1, 2], [20.4, 56.3, 2], [26.9, 65.3, 2], [41.9, 73.0, 2], [427.5, 602.3, 2], [561.9, 794.5, 2]], "BEB_cross_section_Å²": {"12 eV": 0.114, "15 eV": 0.344, "20 eV": 0.802, "30 eV": 1.81, "50 eV": 2.87, "70 eV": 3.26, "100 eV": 3.37, "200 eV": 2.92, "500 eV": 1.84, "1000 eV": 1.14}, "its_peak": {"eV": 96, "Å²": 3.37}, "BEB_rate_coefficient_for_Maxwellian_electrons_m³_per_s": {"kT = 2 eV": {"value": 5.6e-17, "with_the_methods'_highest_and_lowest_ionisation_energies": [5.6e-17, 6.3e-17]}, "kT = 3 eV": {"value": 4.6e-16, "with_the_methods'_highest_and_lowest_ionisation_energies": [4.6e-16, 5e-16]}, "kT = 5 eV": {"value": 3.2e-15, "with_the_methods'_highest_and_lowest_ionisation_energies": [3.2e-15, 3.3e-15]}, "kT = 10 eV": {"value": 1.8e-14, "with_the_methods'_highest_and_lowest_ionisation_energies": [1.8e-14, 1.9e-14]}}, "on_G₀W₀'s_levels": {"G₀W₀_levels_[binding_eV,kinetic_eV,electrons,make-up]": [[10.5, 64.0, 2, "53% O 2p, 30% N 2p"], [16.5, 56.2, 4, "51% O 2p, 40% N 2p"], [18.8, 59.6, 2, "47% O 2p, 29% N 2p"], [24.2, 65.0, 2, "30% N 2s, 23% O 2s"], [36.1, 73.9, 2, "47% O 2s, 27% N 2s"], [395.7, 601.5, 2, "100% N 1s", "DFT's"], [525.2, 793.8, 2, "100% O 1s", "DFT's"]], "BEB_cross_section_Å²": {"12 eV": 0.114, "15 eV": 0.341, "20 eV": 0.866, "30 eV": 1.96, "50 eV": 3.09, "70 eV": 3.49, "100 eV": 3.6, "200 eV": 3.11, "500 eV": 1.95, "1000 eV": 1.21}, "its_peak": {"eV": 94, "Å²": 3.6}, "BEB_rate_coefficient_for_Maxwellian_electrons_m³_per_s": {"kT = 2 eV": 5.7e-17, "kT = 3 eV": 4.8e-16, "kT = 5 eV": 3.4e-15, "kT = 10 eV": 2e-14}, "agreement": "Its first level, at 10.48 eV, is within 1% of ωB97M-V's vertical ionisation energy. Its peak is 7% above that on Hartree–Fock's levels, and its rate at kT = 3 eV is 3% above theirs."}, "in_ωB97M-V": {"dipole_moment_D": 1.68, "mean_polarisability_Å³": 2.18}, "atoms_in_ωB97X-D3(BJ)_Å": "N 0.000 0.000 0.000; O 0.656 0.234 -0.970; H 0.544 -0.662 0.623", "run_times": ["ωB97X-D3(BJ) relaxations of a neutral species, with its vibrations, and its single points in four functionals and with spin–orbit coupling, and its ions at that structure, its Hartree–Fock orbitals and its dipole in small fields, in PySCF (3 atoms): 69 s on 4 vCPUs (AMD EPYC).", "a repeat of a neutral's Hartree–Fock orbitals, in PySCF (3 atoms): 5 s on 16 vCPUs (AMD EPYC).", "ωB97X-D3(BJ) single points of a neutral and its cation, with the neutral's Hartree–Fock orbitals and G0W0 levels, in PySCF (3 atoms): 9 s on 4 vCPUs (AMD EPYC)."]}